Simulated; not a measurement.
{"title": "A matched pair for the selective deposition of Mo: Mo(CO)₆, with HexSH as the inhibitor, on W(110) and on Si₃N₄", "precursor": "Mo(CO)₆ [hexacarbonylmolybdenum]", "inhibitor": "HexSH [hexanethiol]", "co-reactant": "H₂ [hydrogen]", "series": ["Selective deposition: each precursor, after HexSH [hexanethiol], on two surfaces. The first is bare W(110), and the second is amorphous Si₃N₄ with 4.3 NH₂ and 4.3 NH per nm²", "Selective deposition: Mo(CO)₆ [hexacarbonylmolybdenum], after each inhibitor, on two surfaces. The first is bare W(110), and the second is amorphous Si₃N₄ with 4.3 NH₂ and 4.3 NH per nm²"], "method": "Plane-wave PAW DFT, on periodic slabs. Learned potentials quenched any glass and proposed the poses and paths, and r²SCAN+rVV10 refined the lowest, so it gives the structures, bond lengths and charges. The other functionals' energies are single points on those structures, with hybrids only where the slab has a gap. A lower pose or path may exist, and only a few sorts of first reaction were searched. On a layer those were up to three sorts at what is left of the surface, and one attack on the inhibitor.", "known_errors": "Such calculations failed our test of whether they predict a measured selectivity. A kinetic rule, which we fixed beforehand, turned their energies into a call of growth on one surface, on the other, or with no selectivity. It was right for 22 of 50 published cases (44%), where always saying “no selectivity” is right for 25. Of the 25 selective cases it got 6 and had 3 backwards, and it called 9 of the other 25 selective. Where all the functionals agreed it was right for 19 of 38. On 24 further cases it got 11, as does that same guess. This tests the slabs, the energies and that rule together, and says nothing of any one energy's accuracy. The simpler comparisons of rates that are given here weren't tested themselves, and neither they nor the methods' agreement should be read as a forecast of whether or where a film grows. Each surface is one small, ideal patch, which is taken to stay as it is. A rate is that of the most reactive site that was found, however scarce, so a face with few such sites can seem as reactive as one with many. Steps, grain boundaries, dirt, later reactions, the precursor's decomposition in the gas and the growth of nuclei are left out, so a ratio of first steps' rates isn't a film's selectivity. This method's transition states missed our check against measurements: r²SCAN+rVV10 put 18 of 19, mostly of small molecules on silicon and metals, lower against the gas than experiments do, and was off by 0.38 eV on average (76% of their mean size, or 3.7 decades in a rate at 250 °C), and rev-vdW-DF2 by 0.30 eV (59%). A second check judged r²SCAN+rVV10's mean errors by pass marks that we fixed beforehand. Its measurements are mostly of small molecules, and its desorptions mostly of weakly bound ones, near 200 K. The 55 free-energy barriers to desorption from metals were 22% off, mostly too high, which passes, but is no better than guessing one value for all (rev-vdW-DF2 was 30% off, mostly too low, and misses). Without Au and Ag r²SCAN+rVV10's error is 32%, which would miss. The 31 on bare oxides and graphite were 18% off, which passes (rev-vdW-DF2 was 29% off, and misses). The 20 prefactors of desorption were 1.5 decades off, mostly too high, which only just passes, but is no better than guessing one value for all. The 16 free-energy barriers to a first reaction on metals were 26% off, mostly too low, which misses (rev-vdW-DF2 was 26% off, mostly too low, and misses). The 14 free-energy barriers to a layer's decomposition on metals were 51% off, mostly too high, which misses, and is no better than guessing one value for all (rev-vdW-DF2 was 50% off, and misses). The worst was four times too high, in a perfect layer that left its fragments no free site, and 3 more layers gave no value. The 10 chances that a precursor reacts at a collision were 4.2 decades off, too high in 8, which misses, and is no better than guessing one value for all (rev-vdW-DF2 was 4.0 decades off, too high in 8, and misses). About half of those references are our estimates from the dose that saturates a face, whereas the calculation is for its best site. The 12 chances that H₂ or CH₄ reacts at a collision with a metal were 1.6 decades off, too high in 12, which passes (rev-vdW-DF2 was 1.0 decades off, too high in 10, and passes). The 43 full layers' densities were 27% off, which misses. On metals the outcome was right for 42 of 43 molecules that react on heating, and 18 of 27 that leave whole, which misses. Another 5 of its slowest cases hadn't ended. No rate was checked for a precursor of Mo, Ru or Hf, on a native oxide, or for any precursor on a layer. The Si₃N₄ slab isn't in its lowest form. The values here count from the slab as it was prepared, unless they say otherwise.", "definitions": "Energies are electronic ones, in eV, with no zero-point term. A binding energy, a top and a reaction energy count from the surface and the molecule apart, and are negative where they lie lower. A reaction's top is its highest saddle, or what stands in for one, and its products may lie higher still. Its barrier is that top above the whole molecule's bound state, as it's given. No barrier was searched between that state and the gas or a path's start, so the desorption barrier is taken as the binding's size. A reaction's values are those of the site where its path was followed, and its product may lie lower at another. A table of the fastest reaction's rates takes each method's own fastest at each temperature. But on a layer each reaction's way in from the gas was followed too, and gives the top where it's the harder step. A layer's loss counts from the intact layer, with any co-reactant apart. It's that of one of the better-held molecules, so a weaker one may go sooner, and the last ones later. A method that has no value for it is given r²SCAN+rVV10's in the fates. Those and the uptakes are a freshly dosed layer's, before any co-reactant. A star marks what is bound to the surface, and ·H a molecule or ligand that has taken up a hydrogen.", "rates": {"about": "Rates are by transition-state theory, from each named method's energies on r²SCAN+rVV10's structures, with a value for each temperature. The spread is the range of the methods' logarithms. rev-vdW-DF2 and optB88-vdW are close kin, so their agreement shows little. Gases are ideal, with their translation, rigid rotation, symmetry number and spin. Calculated vibrations are r²SCAN+rVV10's harmonic ones, of the whole molecule and of the surface's light atoms that it engages. A small imaginary one counts as real, and any under 50 cm⁻¹ is raised to that. Estimated vibrations come from a rule of ours, which turns a gas's rigid motions into soft vibrations and is fitted to calculated ones, so their prefactors are only typical ones. On 919 calculated states, most of them outside that fit, it misses the free energy's thermal part by 12% on average (about 13-fold in a rate at 280 °C), and by far more with bulky ligands, so it's shifted to match a like calculated state where there is one. For a bulky precursor that is bonded or reacting on an insulator's layer, that shift instead comes from fits of ours to how tightly its structure is held, made on about 4,000 calculated states. With each face left out in turn, they miss those states' thermal part by 5% on average (about threefold in a rate at 250 °C). They're less sure in the most crowded states, and at a top that is no saddle. On a conductor's layer the same fits are used, and are less sure, since they were made on insulators. They're corrected there by half of their mean miss on the clean face, for that precursor or else for others. Every site is taken to cover 0.2 nm², to match the calculated one, to ignore its neighbours and to trap each molecule that strikes it while it's empty. Desorption follows from that by detailed balance. “At once” marks a constant over kT/h, about 10¹³ s⁻¹, where this theory fails and no spread is given. A reaction's rate is how fast an unreacted site is converted for good, if that were its only reaction. A product can fall back until its by-product leaves, or until a further step uses it up, which is assumed to take a second. Only the time that a site spends unreacted is counted, so a rate can exceed that step's. A reaction with no barrier, whose product lies below the bound molecule, is taken straight from the gas, with no wait as that molecule, so its rate is an upper limit. A layer's group that leaves as a molecule counts as lost only once it's in the gas. An H atom that splits off an arriving molecule on a metal is assumed not to return. The rate includes the wait for a molecule, so it can't exceed the collisions, and methods that all reach that limit may still differ on the barrier. Tunnelling, other conformers and a weakly bound molecule's free gliding are left out, so the spread isn't the whole error. These are single steps on an ideal face, and not rates of growth.", "celsius": [150, 250, 350], "pressures_Pa": {"precursor": 10, "inhibitor": 100, "co-reactant": 100}}, "surfaces": {"W(110)": {"is": "bare W(110)", "work_function_eV": {"r²SCAN+rVV10": 4.99}}, "Si₃N₄": {"is": "amorphous Si₃N₄ with 4.3 NH₂ and 4.3 NH per nm²", "note": "This is one patch of 1.2 nm² of one glass, whose sites differ from each other and from other patches'. Its top has tetrahedra that share an edge, which may be unusually reactive.", "slab's_band_edges_from_the_vacuum_eV": {"r²SCAN+rVV10": {"highest_filled": -4.53, "lowest_empty": -0.76}, "HSE06-D3(BJ)": {"highest_filled": -5.15, "lowest_empty": -0.75}}}}, "precursor_on_the_clean_surfaces": {"W(110)": {"cell": "1.13 nm², 64 atoms before the gas, 3×3 k-points and 540 eV", "doubts": ["Some of these results are doubtful; see the notes after them."], "whole_molecule": {"held_by": "8 bonds between its C and the face's W, 4 bonds between its Mo and the face's W and 4 bonds between its O and the face's W", "shortest_distances_Å": {"its C to the face's W": 2.01, "its Mo to the face's W": 2.74, "its O to the face's W": 2.05}, "its_most_stretched_bond": "Mo–C, by 27%", "bader_charge_of_the_bound_molecule_e": -3.26, "binding_energy_eV": {"r²SCAN+rVV10": -5.52, "rev-vdW-DF2": -4.76, "optB88-vdW": -4.43, "spread": "1.09 eV (20%)"}, "vibrations": "calculated", "desorption": {"log10_prefactor_per_second_at_250_C": 19.9, "log10_rate_constant_per_second": {"r²SCAN+rVV10": [-46.4, -33.7, -25.1], "rev-vdW-DF2": [-37.3, -26.3, -18.9], "optB88-vdW": [-33.3, -23.1, -16.2], "spread": [13.1, 10.6, 8.9]}}}, "fastest_reaction_by_r²SCAN+rVV10_at_250_C": {"equation": "Mo(CO)₆ → Mo(CO)₅* + CO*", "doubts": ["Some of these results are doubtful; see the notes after them."], "sort": "scission of its Mo–CO bond", "lengths_at_its_top_Å": {"Mo–C, parting": 2.58}, "bader_charge_of_the_gas's_atoms_at_its_end_e": -3.26, "reaction_energy_eV": {"r²SCAN+rVV10": -6.22, "rev-vdW-DF2": -5.41, "optB88-vdW": -5.06, "spread": "1.16 eV (19%)"}, "vibrations": "calculated and estimated", "notes_on_the_results": {"doubts": ["A constrained structure stands in for its transition state, so its rate is rough.", "Its reaction energy is that of a lower form of the product, to which no way was calculated."]}}, "notes_on_the_results": {"doubts": ["The bound molecule has a bond far longer than in the gas (Mo–C, by 27%), so it's only loosely called whole."]}}, "Si₃N₄": {"whole_molecule": {"held_by": "1 hydrogen bond between its O and the face's H", "shortest_distances_Å": {"its O to the face's H": 2.25}, "bader_charge_of_the_bound_molecule_e": -0.04, "binding_energy_eV": {"r²SCAN+rVV10": -0.55, "rev-vdW-DF2": -0.41, "optB88-vdW": -0.62, "HSE06-D3(BJ)": -0.67, "ωB97M-V": -0.6, "spread": "0.26 eV (47%)"}, "vibrations": "calculated", "desorption": {"log10_prefactor_per_second_at_250_C": 16.8, "log10_rate_constant_per_second": {"r²SCAN+rVV10": [11.6, 12.6, "at once"], "rev-vdW-DF2": ["at once", "at once", "at once"], "optB88-vdW": [10.7, 11.9, 12.7], "HSE06-D3(BJ)": [10.1, 11.4, 12.3], "ωB97M-V": [10.9, 12.1, 12.8]}}}, "fastest_reaction_by_r²SCAN+rVV10_at_250_C": {"equation": "Mo(CO)₆ → Mo(CO)₅* + CO", "sort": "loss of its CO to the gas", "lengths_at_its_top_Å": {"Mo–C, parting": 2.66, "Mo–N, forming": 2.89}, "reaction_energy_with_the_by_product_in_the_gas_eV": {"r²SCAN+rVV10": -0.04, "rev-vdW-DF2": 0.04, "optB88-vdW": -0.15, "HSE06-D3(BJ)": -0.2, "ωB97M-V": -0.19, "spread": "0.24 eV"}, "desorption_barrier_of_the_by_product_eV": {"r²SCAN+rVV10": 0.32, "rev-vdW-DF2": 0.29, "optB88-vdW": 0.37, "HSE06-D3(BJ)": 0.35, "ωB97M-V": 0.32, "spread": "0.08 eV (25%)"}, "vibrations": "calculated", "log10_prefactor_per_second_at_250_C": 12.6}, "other_reactions": [{"equation": "Mo(CO)₆ → MoC₆O₆(NH₂)*, with what it took from the face in brackets", "doubts": ["Some of these results are doubtful; see the notes after them."], "r²SCAN+rVV10": {"reaction_energy_eV": -0.6}, "notes_on_the_results": {"doubts": ["Its reaction energy is that of a lower form of the product, to which no way was calculated."]}}]}}, "inhibitor_on_the_clean_surfaces": {"W(110)": {"cell": "1.13 nm², 64 atoms before the gas, 3×3 k-points and 510 eV", "whole_molecule": {"held_by": "2 bonds between its S and the face's W", "shortest_distances_Å": {"its S to the face's W": 2.42}, "bader_charge_of_the_bound_molecule_e": -0.26, "binding_energy_eV": {"r²SCAN+rVV10": -2.35, "rev-vdW-DF2": -2.02, "optB88-vdW": -2.01, "spread": "0.34 eV (14%)"}, "vibrations": "calculated", "desorption": {"log10_prefactor_per_second_at_250_C": 19.0, "log10_rate_constant_per_second": {"r²SCAN+rVV10": [-8.3, -3.1, 0.4], "rev-vdW-DF2": [-4.4, 0.1, 3.1], "optB88-vdW": [-4.3, 0.2, 3.2], "spread": [4.0, 3.3, 2.8]}}}, "fastest_reaction_by_r²SCAN+rVV10_at_250_C": {"equation": "HexSH → C₆H₁₃S* + H*, by S–H scission", "doubts": ["Some of these results are doubtful; see the notes after them."], "sort": "scission of its S–H bond", "bader_charge_of_the_gas's_atoms_at_its_end_e": -1.13, "vibrations": "calculated", "notes_on_the_results": {"doubts": ["No barrier was found on the path to its product, so its rate is an upper limit."]}}, "other_reactions": [{"equation": "HexSH → C₆H₁₃S* + H*, by C–H scission", "doubts": ["Some of these results are doubtful; see the notes after them."], "notes_on_the_results": {"doubts": ["Its reaction energy is that of a lower form of the product, to which no way was calculated."]}}]}, "Si₃N₄": {"whole_molecule": {"held_by": "1 hydrogen bond between its H and the face's N and 1 hydrogen bond between its S and the face's H", "shortest_distances_Å": {"its H to the face's N": 2.12, "its S to the face's H": 2.48}, "bader_charge_of_the_bound_molecule_e": -0.03, "binding_energy_eV": {"r²SCAN+rVV10": -0.86, "rev-vdW-DF2": -0.8, "optB88-vdW": -1.03, "HSE06-D3(BJ)": -1.02, "ωB97M-V": -0.9, "spread": "0.23 eV (27%)"}, "vibrations": "calculated", "desorption": {"log10_prefactor_per_second_at_250_C": 17.9, "log10_rate_constant_per_second": {"r²SCAN+rVV10": [8.8, 10.5, 11.7], "rev-vdW-DF2": [9.4, 11.1, 12.1], "optB88-vdW": [6.8, 8.9, 10.3], "HSE06-D3(BJ)": [6.9, 9.0, 10.4], "ωB97M-V": [8.2, 10.1, 11.3], "spread": [2.6, 2.2, 1.8]}}}, "fastest_reaction_by_r²SCAN+rVV10_at_250_C": {"equation": "NH₂* + HexSH → C₆H₁₃S* + NH₃", "sort": "condensation of its S–H with the face's N–H group", "lengths_at_its_top_Å": {"S–H, parting": 2.35, "H–N, forming": 1.02, "Si–S, forming": 2.83}, "reaction_energy_with_the_by_product_in_the_gas_eV": {"r²SCAN+rVV10": -0.37, "rev-vdW-DF2": -0.38, "optB88-vdW": -0.53, "HSE06-D3(BJ)": -0.55, "ωB97M-V": -0.42, "spread": "0.18 eV (49%)"}, "desorption_barrier_of_the_by_product_eV": {"r²SCAN+rVV10": 0.55, "rev-vdW-DF2": 0.52, "optB88-vdW": 0.58, "HSE06-D3(BJ)": 0.56, "ωB97M-V": 0.54, "spread": "0.06 eV (11%)"}, "vibrations": "calculated", "log10_prefactor_per_second_at_250_C": 11.5}, "other_reactions": [{"equation": "HexSH → C₆H₁₃S* + H*, by S–H scission, opening one of the face's Si–N bonds", "notes_on_the_results": {"doubts": ["At 250 °C its product mostly falls back."]}}]}}, "inhibitor_layers": {"W(110)": {"form": "a layer of C₆H₁₃S from HexSH, held by S–W bonds (HexSH → C₆H₁₃S* + ½ H₂)", "molecules_in_the_cell": 9, "molecules_per_nm2": 6.1, "height_Å": 10.6, "bonds_to_the_face": {"S–W": {"for_each_molecule": 2.9, "mean_Å": 2.48}}, "share_of_the_face_hidden_from_above": 0.99, "widest_opening_from_above_Å": 0.3, "widest_opening_with_one_missing_Å": 3.1, "energy_of_adding_the_first_eV": {"r²SCAN+rVV10": -3.06, "rev-vdW-DF2": -2.76, "optB88-vdW": -2.78, "spread": "0.30 eV (10%)"}, "loss_by_heat": {"equation": "C₆H₁₃S* → C₆H₁₃* + S*", "doubts": ["Some of these results are doubtful; see the notes after them."], "vibrations": "calculated and estimated", "notes_on_the_results": {"doubts": ["By r²SCAN+rVV10 at 250 °C its product mostly falls back, so its rate of crossing is an upper limit on its decomposing by this path.", "In C₆H₁₃S* → C₆H₁₃* + S* nothing was followed to the gas. Its products lie where the path ended, which may be far above their lowest places. So the molecule may decompose nearly as fast as it crosses that top.", "The layer is crowded, in that its weakest molecule gains 0.6 eV less than a lone one in r²SCAN+rVV10. Any one molecule's loss can relieve that, so a fast loss may only thin the layer."]}}}, "Si₃N₄": {"form": "a layer of C₆H₁₃S and H from HexSH, held by S–Si bonds, in which each molecule has opened one of the face's own bonds (HexSH → C₆H₁₃S* + H*)", "doubts": ["Some of these results are doubtful; see the notes after them."], "molecules_in_the_cell": 3, "molecules_per_nm2": 2.6, "height_Å": 6.6, "bonds_to_the_face": {"S–Si": {"for_each_molecule": 1.0, "mean_Å": 2.17}}, "share_of_the_face_hidden_from_above": 0.83, "widest_opening_from_above_Å": 3.3, "widest_opening_with_one_missing_Å": 3.1, "face's_protons_left_in_the_cell": {"N–H": 18}, "energy_of_adding_the_first_eV": {"r²SCAN+rVV10": -1.61, "rev-vdW-DF2": -1.46, "optB88-vdW": -1.68, "HSE06-D3(BJ)": -1.76, "ωB97M-V": -1.62, "spread": "0.30 eV (19%)"}, "notes_on_the_results": {"doubts": ["By r²SCAN+rVV10 this form wouldn't be taken up in 100 s at 100 Pa and then stay for a second, between 100 and 300 °C, so the layer may not form.", "Its first molecule's energy is -1.61 eV in r²SCAN+rVV10, where the separate calculation of its reactions on the clean face gave -0.88, at another site or in another pose or cell."]}}}, "precursor_on_a_full_layer": {"W(110)": {"note": "These take the layer as given, though r²SCAN+rVV10 doesn't show it to stay at 150 or 250 or 350 °C.", "cell": "1.48 nm², with 264 atoms in the slab and its layer, 2×2 k-points and a cutoff of 540 eV", "whole_molecule": {"held_by": "no bond or hydrogen bond, going by distances", "shortest_distances_Å": {"its O to an inhibitor's H": 2.71}, "height_of_its_Mo_above_the_undisturbed_layer's_highest_heavy_atom_Å": 4.2, "bader_charge_of_the_bound_molecule_e": -0.1, "binding_energy_eV": {"r²SCAN+rVV10": -0.28, "rev-vdW-DF2": -0.19, "optB88-vdW": -0.34, "spread": "0.15 eV (54%)"}, "vibrations": "estimated", "desorption": {"log10_rate_constant_per_second": {"r²SCAN+rVV10": ["at once", "at once", "at once"], "rev-vdW-DF2": ["at once", "at once", "at once"], "optB88-vdW": ["at once", "at once", "at once"]}}}}, "Si₃N₄": "It wasn't calculated, since this layer isn't shown to stay at any of these temperatures, by any of the methods."}, "precursor_on_a_layer_with_one_molecule_missing": {"Si₃N₄": "It wasn't calculated, since this layer isn't shown to stay at any of these temperatures, by any of the methods."}, "comparison": {"about": "These are calculated steps on ideal slabs, and no forecast of whether or where a film grows, even where the methods agree. A rule that we built on such steps called 22 of 50 published cases of selective deposition rightly (44%), where always saying “no selectivity” gets 25. What follows comes from the same states as the rates above. The precursor's uptake is how often an empty site gains it for at least a second. Where the bound molecule stays that long, every collision is assumed to count, less any that a calculated saddle before that state turns back. Otherwise it's the collisions times the chance of its likeliest reaction that leaves its central atom there. It has a range where a product can fall back or carry that atom off, or where the whole molecule, if it ignored its neighbours, would fill most sites but leaves within a second, as the further step that uses that state up takes a second or no time. Where r²SCAN+rVV10 has a by-product leave within that second, its calculated exit is the further step, and gives no range. By our own criterion the inhibitor stays where a lone molecule takes the layer's form within 100 s at 100 Pa, and then can't return to the gas within a second. A form that loses an H to a metal, or an acidic one to a bare metallic nitride's N or a metal's adsorbed O (whose hop to the metal is assumed), stays instead unless it's over 0.2 eV uphill in free energy, with that H adsorbed or gone as H₂ at 0.1 Pa, and always where we lack the H's energy. The layer is then taken to be complete, unless heat removes one of its molecules, or takes one over the top of a scission on a metal (other than a β hydrogen's), within a second, which may only thin it, and the precursor then has no rate. Nor has it where a form that wouldn't last crosses such a top, or loses one of two fragments other than H, sooner than it returns to the gas. Otherwise, where no form stays the surface is taken to be clean, though a few molecules may still break there, and where only another form does, whose layer wasn't calculated, the precursor has no rate. A layer is full by our own cut-off on what a further molecule gains, and a missing molecule's site is as it was before the inhibitor came. Further bonds, cross-links and reactions of a molecule's leftover ligands are left out, and only a few sorts of loss were searched. A form that has given off a by-product is assumed not to return, though on a hydroxylated oxide it might, by taking a neighbouring OH's proton.", "the_inhibitor's_fate": {"W(110)": {"r²SCAN+rVV10": ["thins or decomposes", "thins or decomposes", "thins or decomposes"], "rev-vdW-DF2": ["thins or decomposes", "thins or decomposes", "thins or decomposes"], "optB88-vdW": ["thins or decomposes", "thins or decomposes", "thins or decomposes"]}, "Si₃N₄": {"r²SCAN+rVV10": ["has no known fate (its layer's energies and a lone molecule's disagree)", "has no known fate (its layer's energies and a lone molecule's disagree)", "doesn't stay"], "rev-vdW-DF2": ["has no known fate (its layer's energies and a lone molecule's disagree)", "has no known fate (its layer's energies and a lone molecule's disagree)", "doesn't stay"], "optB88-vdW": ["has no known fate (its layer's energies and a lone molecule's disagree)", "has no known fate (its layer's energies and a lone molecule's disagree)", "stays in another form"], "HSE06-D3(BJ)": ["has no known fate (its layer's energies and a lone molecule's disagree)", "has no known fate (its layer's energies and a lone molecule's disagree)", "doesn't stay"], "ωB97M-V": ["doesn't stay by the paths that were found", "doesn't stay by the paths that were found", "doesn't stay"]}}, "log10_of_the_precursor's_uptake_on_W(110)_over_that_on_Si₃N₄": {"without the inhibitor": {"r²SCAN+rVV10": [11.8, 10.3, 9.3], "rev-vdW-DF2": [13.2, 11.5, 10.3], "optB88-vdW": [10.4, 9.2, 8.4], "spread": [2.8, 2.3, 1.9]}}, "at_250_C": {"without the inhibitor": "By r²SCAN+rVV10, on W(110) the precursor binds by 5.5 eV and stays, and is assumed to be taken up at every collision, which is an upper limit, as any barrier on its way in is left out. On W(110) its bound state already has a bond far longer than in the gas, and so is partly reacted. On Si₃N₄ the precursor is taken up by reacting (Mo(CO)₆ → Mo(CO)₅* + CO), at about 10^-6 s⁻¹. Its calculated uptake is at least tenfold faster on W(110) by all 3 methods."}}, "run_times": {"about": "Measured hours of all the calculations that this pair draws on, most of which other records share. A card is a GPU.", "programs": ["dft", "dft", "PET-MAD-S 1.6.0", "dft-python", "simple-dftd3 1.7"], "r²SCAN+rVV10": {"core_hours": 1762.51}, "rev-vdW-DF2": {"core_hours": 265.24}, "optB88-vdW": {"core_hours": 256.45}, "HSE06-D3(BJ)": {"core_hours": 1.6, "card_hours": 0.11}, "ωB97M-V": {"core_hours": 3.1, "card_hours": 0.19}, "searches, and other runs": {"core_hours": 819.55, "card_hours": 0.26}}}